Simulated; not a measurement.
{"formula": "Sc3O", "space_group": "P6_322", "property": "phonon-limited electrical resistivity", "method": {"name": "An attempt at harmonic phonons and their coupling to the electrons by linear response in r²SCAN, without spin–orbit coupling, and then at the Boltzmann equation, whose result our own script scales to the converged plasma energy", "program": "dft", "known_error": "In our tests it gave 0.35 to 1.6 times the measured resistivities of 37 compounds, and typically 0.85 times."}, "notes": ["The DFT code relaxed the crystal again in r²SCAN, where its volume is 0.7% larger and its cell's proportions change by 2%. Linear response gave its harmonic phonons and their coupling to the electrons, on a mesh that stands for a supercell 11 Å wide. The electrons' smearing of 0.4 eV, with which the phonons were calculated, can hide a weak charge-density wave. For the sums over the Fermi surface, the phonons and their coupling were interpolated onto a much denser mesh.", "Spin fluctuations are left out, and if they are strong here they would add to the resistivity.", "The remaining notes are on the crystal's structure and ground state.", "r²SCAN can give a metal moments that are too large, or that the real one lacks, and can choose the wrong order."], "caution": "Some of these results are doubtful; see the notes after them.", "values": {"resistivity_300K_microohm_cm": null}, "structure": {"cell": {"a": 5.584, "c": 5.264}, "sites": [["Sc", "6g", 0.3489, 0, 0], ["O", "2c", "1/3", "2/3", 0.25]], "relaxed_in": "r²SCAN", "starting_structure": "a calculated one, made by putting other elements into a structure from the Materials Project or the Crystallography Open Database and relaxing it with the learned potential PET-OMat"}, "ground_state": {"method": "r²SCAN", "program": "dft", "energy_above_hull_meV_per_atom": 33, "magnetic_order": "antiferromagnetic"}, "notes_on_the_results": {"notes": ["No value is given. The ground state has moments, which a run in PBEsol didn't keep, and this calculation is of the crystal without them.", "The run's numbers follow all the same. They may be far off.", "By the Boltzmann equation, phonons give a perfect crystal 100 μΩ cm at 300 K, as the inverse of its mean conductivity. It is 236 in the plane of a and b, and 46.5 along c.", "Carriers, in r²SCAN: a plasma energy of 2.51 eV, 1.20 states per eV per atom at the Fermi level, and a root mean square speed of 0.19 × 10⁶ m/s. The plasma energy is a root mean square over directions. It is 1.53 in the plane of a and b, and 3.77 along c.", "Scattering: λ = 0.53, and λ_tr = 0.58 with each collision counted by how much it turns the current. Half of λ_tr comes from phonons under 21.9 meV. The lifetime, by Drude's formula, is 7.76 fs.", "In μΩ cm, the resistivity is 1207 λ_tr over the square of the plasma energy in eV, times 0.93 for how fully 300 K excites the phonons, and times 0.97 for the rest: the current favours the states that scatter least, and the bands change within kT of the Fermi level. With only the temperature and the phonons' excitation changed, as in Ziman's formula, it rises by 0.383% per K at 300 K, and falls to 11.7 μΩ cm at 77 K, where that formula errs high. Half of the resistivity at 77 K comes from phonons under 19.0 meV.", "The mean free path, weighted by the current, is 1.72 nm. That is so short that a real crystal's resistivity would begin to saturate, below this value. A square wire 8 nm wide along c, the best of three directions at right angles, would have 50.6 μΩ cm, if its walls scatter every electron diffusely. Wires in other directions may differ: in our two tests on cubic metals, they gave up to 7% more in NiAl, and about twice as much in ReO₃.", "By Drude's formula, the resistivity is scaled from the plasma energy on the Fermi surface's mesh to the converged one. The mean free path isn't scaled, and its change with the mesh isn't given. With an eighth of the points on the mesh for the Fermi surface, the resistivity comes out within 1%, and the wire's differs by under 1%. The full mesh's density of states is within 3% of the converged one. The phonons' own mesh wasn't refined. At q = (0, 0, 0.5) and q = (0.5, 0, 0.5) in the reciprocal axes of the cell that is given, where a distortion would double the primitive cell, the phonons are merely interpolated, so an instability there could be missed."]}, "run_times": {"this_property": ["r²SCAN single point, 2 runs (8 atoms): 7 s (80 k-points) and 19 s (810 k-points) on 4 vCPUs (Intel Xeon).", "r²SCAN relaxation (8 atoms, 7×7×7 k-mesh, 5 steps): 30 s on 4 vCPUs (Intel Xeon).", "r²SCAN DFPT electron–phonon coupling with its ground state, Boltzmann resistivity and Eliashberg equations (8 atoms, 324 k-points, 12-point q-mesh, 6,144-point fine k- and q-mesh): 12 min on 60 vCPUs (Intel Xeon).", "Together these used 12 vCPU-hours."]}}